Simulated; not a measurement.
{"formula": "CsHoCdTe3", "space_group": "Cmcm", "property": "point defect", "of": {"defect": "Mg on Ho's site"}, "method": {"name": "r²SCAN+rVV10 supercell at one k-point, searched from several starting structures in PBEsol, corrected for its size, and set against HSE06's band edges", "program": "VASP 6.6.1, with our DFT code for the band edges and the permittivity, and pydefect 0.10.1 for the correction", "known_error": "Twenty-four acceptors' levels were 0.26 eV from measured ones on average, and mostly too deep, and localised holes were up to 0.8 eV too deep; formation energies were 0.5 eV off for Schottky and Frenkel pairs, nearly all in halides, and a like calculation of neutral oxygen vacancies was 0.8 eV off."}, "notes": ["Charges from +1 to −1 were calculated, in a supercell of 48 atoms whose images lie 10.7 Å apart. There, at one mean-value k-point, away from Γ, VASP relaxed nine defect structures with PBEsol, and then, with r²SCAN+rVV10, the best at each charge that the defect held. A relaxation stops, often at its first step in the second functional, once it is predicted to gain under 4 meV more in the first or 8 meV in the second, and that gain is counted. One that runs out of steps may have up to 50 meV left. The size correction (after Kumagai and Oba) uses a static permittivity of 7.3 to 14.3 by axis.", "Only the nearest neighbours are listed, so longer bonds may be left out.", "The remaining notes are on the crystal's structure and ground state.", "Ho is calculated as trivalent, with its 4f electrons held in the core, so their moment and levels are left out. Its PAW file is pslibrary's, regenerated with an added f projector that was set by agreement with VASP.", "The gap in r²SCAN+rVV10 is typically 20 to 30% too narrow, by our tests.", "With spin–orbit coupling a gap in r²SCAN+rVV10 is usually too narrow, so it needn't be nearer the real one than the gap without.", "The ground state's values with spin–orbit coupling are our DFT code's without it, plus the changes that VASP finds in r²SCAN, since our DFT code can't add it with our PAW files that hold 4f electrons in the core."], "caution": "The crystal's structure or ground state is in some doubt; see the notes after the results.", "structure": {"cell": {"a": 4.476, "b": 16.729, "c": 11.731}, "sites": [["Cs", "4c", 0, 0.2512, 0.25], ["Ho", "4a", 0, 0, 0], ["Cd", "4c", 0, 0.5414, 0.25], ["Te", "4c", 0, 0.936, 0.25], ["Te", "8f", 0, 0.3758, 0.5442]], "relaxed_in": "r²SCAN+rVV10", "starting_structure": "a measured one from the Crystallography Open Database"}, "values": {"host_band_gap_eV": 2.19, "stable_charges": [0, -1], "further_charges_may_be_stable": true, "transition_levels": [{"charges": "0/-1", "above_valence_band_eV": 0.39, "below_conduction_band_eV": 1.81, "kind": "hole localised at the defect"}], "formation_energy_with_fermi_level_at_valence_band_top_eV": {"+1": 0.91, "0": 0.67, "-1": 1.05}, "formation_energy_with_fermi_level_in_mid_gap_eV": -0.04, "growth_for_these_energies": {"favours_the_defect": "most", "chemical_potentials_from_elements_at_0_K_eV": {"Mg": -2.13, "Ho": -4.37}, "in_equilibrium_with": ["solid MgTe₂ from the Materials Project", "solid Cs₂Cd₃Te₄ from the Materials Project", "solid Cs₂Mg₃Te₄ from OQMD"]}, "unpaired_electrons_outside_4f_shells": {"0": 1, "-1": 0}, "capture_of_a_carrier": {"charge_before": 0, "captures": "electron", "zero_phonon_line_eV": 1.81, "relaxation_energy_eV": 0.79, "mean_phonon_energy_meV": 13, "huang_rhys_factor": 58.7, "classical_barrier_to_nonradiative_capture_eV": 0.33, "emission_peak_if_radiative_eV": 1.02, "emission_width_at_300_K_eV": 0.48}}, "ground_state": {"method": "r²SCAN+rVV10", "program": "our DFT code", "energy_above_hull_meV_per_atom": 0, "magnetic_order_without_4f_moments": "none"}, "notes_on_the_results": {"notes": ["Aligned by the mean electrostatic potential, HSE06's valence-band top lies 0.21 eV below r²SCAN+rVV10's, and its conduction-band bottom 0.15 eV above r²SCAN+rVV10's, whose gap is 1.83 eV with the supercell's settings. These values leave out spin–orbit coupling, which narrows the ground state's gap by 0.25 eV. The 4f electrons of Ho are held in the core, so any band edge, level or trapping that they would bring is left out. Unless it is said below, a deep level stays put while those edges move, so its depth changes by that edge's shift.", "At the level (0/−1) the hole is localised on a pair of Te that were 4.24 Å apart. Its energy is taken from the orbital that it empties, in the distorted cell with that orbital filled, since r²SCAN would spread it out, and moves with the valence-band top from r²SCAN to HSE06. It isn't known whether the defect can turn positive, since no starting structure put a second hole into the first one's distortion.", "At a charge of −1, it has 6 Te at 3.03 to 3.15 Å and 4 Cd at 3.74 Å, where Ho had 6 Te at 3.11 Å and 4 Cd at 3.75 Å. At a charge of 0 the defect has the localised hole. It is shared by two Te, which close from 4.24 to 3.53 Å and hold 42% of its orbital each.", "At a charge of +1 it or the atoms near it can rearrange, but the best such structure that was found misses being stable by 0.24 eV where it comes nearest: it has 6 Te at 2.80 to 3.21 Å and 2 Cd at 3.45 to 3.49 Å, where Ho had 6 Te at 3.11 Å and 4 Cd at 3.75 Å (of which 2 Cd are now 4.17 to 4.22 Å away), and lies 0.6 Å off the site, and 2 Te atoms have moved 0.8 Å towards the defect's site, and two Te have formed a bond of 2.81 Å.", "At a charge of 0 the defect can capture an electron from the conduction-band bottom, which frees 1.81 eV. The atoms then move, by 7.9 amu^½ Å in mass-weighted distance, and give 0.79 eV to phonons, so the emission peaks at 1.02 eV. Of that relaxation, 0.13 eV is the correction for the cell's size, mostly for the ions' polarisation beyond it. The motion and its forces are only those within the cell. By the forces that set off that motion, the phonons' mean energy is 13 meV, and so the Huang–Rhys factor is 59. That makes the band 0.24 eV wide at half its height in the cold, and 0.48 eV at 300 K. The two states' parabolas cross 0.33 eV up, which is the classical barrier to capture without light. Any error in HSE06's gap passes into these energies. Stiff modes rule the phonons' mean energy, so the Huang–Rhys factor is a lower bound. In our tests in GaN, this method's emission peaks were 0.15 to 0.9 eV too low.", "With the Fermi level less than 1.14 eV below the conduction-band bottom its energy is below zero, so it would form until it had pushed the Fermi level back.", "The remaining notes are on the crystal's structure and ground state.", "The ground state's band edges weren't searched for again with spin–orbit coupling, so its gap with that may be too wide."]}, "run_times": {"this_property": ["Our DFT code, r²SCAN single point, 2 runs (12 atoms): 14 s (24 k-points) and 29 s (120 k-points) on 4 vCPUs (Intel Xeon).", "Our DFT code, r²SCAN single point with band energies (12 atoms, 24 k-points, bands at 48 k-points): 6 s on 16 vCPUs (AMD EPYC).", "Our DFT code, r²SCAN single point with band energies, 2 runs (12 atoms): 20 s (24 k-points, bands at 8 k-points) and 31 s (81 k-points, bands at 4 k-points) on 4 vCPUs (Intel Xeon).", "Our DFT code, HSE06 single point with band energies (12 atoms, 24 k-points, bands at 1 k-point): 2.5 min on 16 vCPUs (AMD EPYC).", "Our DFT code, r²SCAN DFPT Γ-point phonons, permittivity and Born charges with their ground state (12 atoms, 48 k-points, 256-point k-mesh for the field's response in a reduced basis): 9.7 min on 16 vCPUs (AMD EPYC).", "pydefect, finite-size charge corrections, 15 runs: 2 to 3 s each on 4 vCPUs, summing to 32 s.", "Its runs, timed or not, include those on the perfect crystal, and any on an element, but not those behind its hull of competing phases."]}}